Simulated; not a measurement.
{"material": "amorphous As₄₄Ge₂₂Se₃₄", "nominal_atomic_percent": {"As": 44.0, "Ge": 22.0, "Se": 34.0}, "how_its_cells_were_made": "A learned potential (a NEP) cooled 6 melts of about 100 atoms (starting temperature 1200 K) at 0.7 K/ps, under 0.3 GPa, and another, PET-MAD, annealed them. VASP, in r²SCAN+rVV10 without spin, then relaxed each glass's atoms and volume at 0 K. The melts were cooled under a load, which was chosen to bring six trial glasses near their measured densities. So fast a quench leaves more disorder than a real glass has, and the composition may really crystallise or unmix.", "cell": "Number 2 of 6. One cell's values scatter about the glass's.", "atoms_in_the_cell": {"As": 44, "Ge": 22, "Se": 34}, "structure": {"method": "A learned potential's quench, last relaxed in r²SCAN+rVV10 by our DFT code.", "cubic_cell_side_angstrom": 13.944, "positions_angstrom": {"As": [[8.07, 2.42, 0.85], [6.17, 4.06, 1.24], [0.29, 1.23, 9.46], [13.63, 9.3, 8.87], [3.19, 8.56, 2.68], [13.84, 13.9, 4.86], [11.44, 2.75, 11.46], [12.9, 11.96, 3.68], [0.22, 6.82, 1.09], [2.52, 11.61, 1.52], [4.36, 5.27, 4.97], [11.86, 12.28, 10.07], [10.47, 12.41, 4.01], [1.31, 11.87, 10.21], [12.94, 12.72, 1.3], [13.7, 13.52, 11.25], [4.56, 2.14, 1.7], [1.12, 9.19, 3.92], [6.5, 0.61, 1.49], [6.43, 7.4, 3.59], [0.56, 5.26, 8.25], [9.87, 13.47, 11.05], [0.71, 7.04, 5.11], [12.26, 7.17, 5.77], [1.05, 5.96, 10.57], [2.36, 7.96, 0.44], [13.05, 3.96, 12.92], [6.43, 4.9, 3.54], [12.77, 6.15, 11.71], [3.55, 6.13, 2.79], [6.43, 11.75, 6.21], [1.64, 13.43, 8.31], [11.45, 2.07, 2.77], [7.78, 7.76, 5.65], [11.78, 1.36, 5.2], [2.29, 6.56, 7.09], [2.29, 1.81, 10.71], [13.14, 8.6, 2.44], [7.81, 8.08, 1.68], [11.43, 5.62, 9.71], [1.69, 10.21, 13.63], [8.97, 1.83, 3.12], [9.79, 5.25, 1.98], [11.96, 4.47, 2.83]], "Ge": [[1.24, 5.62, 3.05], [5.64, 7.18, 9.96], [9.63, 7.14, 10.28], [11.7, 4.83, 5.27], [4.3, 2.59, 8.63], [4.74, 4.71, 11.75], [3.12, 3.13, 4.83], [8.08, 12.58, 7.95], [8.16, 3.82, 10.48], [13.59, 12.76, 7.07], [4.41, 10.4, 11.14], [2.05, 8.69, 8.48], [12.81, 7.02, 8.17], [5.46, 10.05, 7.6], [10.24, 9.82, 11.78], [4.83, 11.76, 0.51], [7.85, 10.34, 2.7], [7.41, 1.67, 7.69], [7.95, 10.19, 5.15], [1.3, 3.72, 11.67], [13.38, 10.34, 0.63], [8.7, 4.11, 3.89]], "Se": [[6.16, 0.06, 8.87], [9.29, 2.34, 9.07], [8.52, 0.38, 6.1], [5.86, 13.58, 13.33], [9.28, 7.79, 12.55], [5.71, 7.77, 6.89], [6.2, 2.81, 11.41], [9.45, 4.59, 6.04], [2.99, 4.33, 13.3], [5.26, 9.75, 13.29], [1.25, 3.26, 3.25], [6.24, 3.59, 7.1], [7.86, 5.87, 9.17], [10.24, 10.62, 5.59], [4.64, 1.51, 4.01], [8.92, 11.68, 12.38], [5.74, 11.4, 2.68], [9.99, 7.56, 2.61], [10.08, 9.34, 9.42], [13.0, 3.14, 6.28], [3.12, 10.5, 7.37], [6.01, 6.54, 12.4], [12.58, 9.96, 12.32], [3.99, 5.1, 9.51], [2.39, 2.56, 6.97], [10.96, 0.83, 12.85], [13.47, 10.35, 6.71], [9.75, 11.5, 1.85], [6.39, 10.25, 9.83], [3.39, 12.53, 11.26], [1.22, 13.54, 0.88], [3.03, 8.5, 10.7], [9.7, 4.31, 12.23], [11.53, 13.51, 8.01]]}}, "density": {"method": "The volume that VASP's r²SCAN+rVV10 gave after the learned potential's quench.", "known_error": "It was about 4% under the measured density in 32 chalcogenide glasses and films.", "g_per_cm3": 4.64}, "thermal_conductivity": {"method": "Calculated by the harmonic theory of Allen and Feldman, in r²SCAN+rVV10 without spin, by our plane-wave PAW DFT code. That relaxed the cell's atoms again at its volume, to 0.003 eV/Å, and found its force constants by perturbation theory, at 300 eV and Γ. They were interpolated to 4×4×4 wavevectors. The long-ranged forces of the Born charges are left out in this cell, where the filled and empty levels at that k-point, which may be a defect's, lie within 0.5 eV, and the levels there are smeared by 0.05 eV. A mode's diffusivity sums its couplings to the others by the heat flux, and we gave that sum's delta function a Gaussian's standard deviation of 0.45 meV, which is four spacings of the lower half of the modes. The modes have Bose–Einstein statistics, and the structure is frozen at every temperature. Anharmonicity, the long free paths of sound waves, any electrons' heat and a film's interfaces are left out.", "known_error": "It usually reads low, and it failed its check on changes. For about 35 chalcogenide glasses and films at room temperature, it gave a median of about 0.75 of the measured value, and 0.6 to 1.15 for eight in ten. Most bulk selenides read about 0.7, as did Ge₂Sb₂Te₅, the best-measured film, while one laboratory's films and two Te-rich glasses mostly read high. It followed the changes among bulk Ge–Ga–Se glasses, but among like tellurides it did worse than assuming none. Other temperatures are unchecked, and many such glasses soften or crystallise below 600 K.", "at_300_k_w_per_m_k": 0.171, "along_x_y_and_z_at_300_k_w_per_m_k": [0.2, 0.187, 0.125], "by_temperature_w_per_m_k": {"100 K": 0.152, "150 K": 0.163, "200 K": 0.167, "250 K": 0.169, "300 K": 0.171, "400 K": 0.172, "500 K": 0.173, "600 K": 0.173}}, "run_times": ["r²SCAN+rVV10 relaxation, perturbation theory and Allen–Feldman sums in our DFT code (100 atoms): 772 s on 16 vCPUs (AMD EPYC)."]}